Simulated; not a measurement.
{"formula": "CaFeP2O7", "space_group": "P2_1/c", "property": "magnetic ground state among collinear orders", "method": {"name": "r²SCAN+U (U = 2.5 eV on Fe)", "program": "dft", "known_error": "On oxides and halides with a U in our tests, it told rightly whether a magnet has a net moment or is an antiferromagnet in 158 of 184, missed measured ordered moments by 0.3 μB on average, and gave an order to 10 of 11 that really have none. Its competing phases and elements may have used any of our builds. Put on one zero, their energies agreed within 0.13 meV per atom in nine of ten, but about one magnetic run in fifty ended in another state."}, "notes": ["The moments are spins alone, and a site's is that within a sphere whose radius is about 0.4 of its atom's shortest bond.", "In our tests on oxides, the gap in r²SCAN with a U missed measured ones by 0.5 eV on average, and was about as often too wide as too narrow."], "caution": "Some of these results are doubtful; see the notes after them.", "values": {"magnetic_order": "antiferromagnetic", "kind_of_order_is_decided_in_this_method": true, "net_moment_μB_per_formula_unit": 0.0, "site_moments_μB": {"Fe": [3.41, -3.41]}, "list_of_orders": [{"order": "the ground state's order (spins opposed in none of the Fe–Fe pairs at 3.97 Å, all at 4.78 Å and all at 5.55 Å)", "energy_meV_per_magnetic_atom": -1.2}, {"order": "spins opposed in none of the Fe–Fe pairs at 3.97 Å, all at 4.78 Å and half at 5.55 Å", "energy_meV_per_magnetic_atom": -1.0}, {"order": "spins opposed in all of the Fe–Fe pairs at 3.97 Å, none at 4.78 Å and all at 5.55 Å", "energy_meV_per_magnetic_atom": -0.9}, {"order": "spins opposed in none of the Fe–Fe pairs at 3.97 Å, all at 4.78 Å and none at 5.55 Å", "energy_meV_per_magnetic_atom": -0.7}, {"order": "parallel spins", "energy_meV_per_magnetic_atom": 0}]}, "structure": {"cell": {"a": 5.217, "b": 8.158, "c": 13.649, "beta": 112.87}, "sites": [["Ca", "4e", 0.0594, 0.1862, 0.2734], ["Fe", "4e", 0.4203, 0.1413, 0.603], ["P", "4e", 0.2177, 0.7103, 0.0229], ["P", "4e", 0.415, 0.5242, 0.6694], ["O", "4e", 0.052, 0.1739, 0.4628], ["O", "4e", 0.2029, 0.6945, 0.9099], ["O", "4e", 0.2795, 0.6174, 0.7334], ["O", "4e", 0.2709, 0.0399, 0.7856], ["O", "4e", 0.2975, 0.6008, 0.5519], ["O", "4e", 0.3122, 0.1516, 0.1564], ["O", "4e", 0.4601, 0.6093, 0.1007]], "relaxed_in": "r²SCAN+U (U = 2.5 eV on Fe)", "starting_structure": "a guess, made by putting other elements into a known structure and scaling its cell"}, "ground_state": {"method": "r²SCAN+U", "program": "dft", "energy_above_hull_meV_per_atom": 0}, "notes_on_the_results": {"notes": ["By their coarse meshes of k-points, the list's energies can be several meV off.", "Spins are parallel out to 3.97 Å, and opposed in all of the Fe–Fe pairs at 4.78 Å and in all at 5.22 Å. The spins form (1 0 −2) layers 2.1 to 2.8 Å apart, two up and two down.", "This is the lowest state found from 14 collinear starts. The list's distances and energies, per Fe, are from rougher runs with fewer k-points, on the structure relaxed from parallel spins. With the full k-points, and relaxed only where that promised a gain, this state lies 1.2 meV per Fe below parallel spins. Relaxing this order promised next to no gain, so its structure is the one to which the parallel start relaxed. The list leaves out further states, from −0.7 up.", "The electrons with a U may settle in several states, and this is the lowest that a search found in this cell."]}}